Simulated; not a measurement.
{"formula": "SrCoSeO6", "space_group": "C2", "property": "band gap", "method": {"name": "HSE06, without phonons or spin–orbit coupling", "program": "dft", "known_error": "In our tests on 44 magnetic insulators of 3d metals, HSE06 missed the measured gap, mostly an edge of absorption, by 0.7 eV on average, and was usually too wide."}, "notes": ["Excitations within a partly filled d shell can absorb light far below this gap.", "Coordinates of k are in the reciprocal axes of the conventional cell.", "The remaining notes are on the crystal's structure and ground state.", "The crystal's structure is within 0.1 Å of space group P312.", "r²SCAN+U can choose the wrong magnetic order, or give one to a crystal that really has none.", "With a U, an order of the d orbitals can distort a crystal far more than it really does."], "caution": "The crystal's structure or ground state is in some doubt; see the notes after the results.", "values": {"band_gap_eV": 2.82, "gap_type": "direct", "valence_top_at": "zone-boundary point k = (0, 1, 0)", "conduction_bottom_at": "zone-boundary point k = (0, 1, 0)", "least_direct_gap_eV": 2.82, "sizes_of_the_largest_moments_within_atomic_spheres_μB": {"Co": 0.9}}, "structure": {"cell": {"a": 4.886, "b": 8.361, "c": 5.428, "beta": 90.7}, "sites": [["Sr", "2a", 0, 0, 0], ["Co", "2b", 0, 0.3296, 0.5], ["Se", "2b", 0, 0.6683, 0.5], ["O", "4c", 0.1179, 0.5067, 0.689], ["O", "4c", 0.1824, 0.808, 0.6902], ["O", "4c", 0.1986, 0.1918, 0.6909]], "relaxed_in": "r²SCAN+U (U = 2.3 eV on Co)", "starting_structure": "a calculated one from the Alexandria database"}, "ground_state": {"method": "r²SCAN+U", "program": "dft", "energy_above_hull_meV_per_atom": 135, "band_gap_eV": 1.61, "magnetic_order": "ferromagnetic", "kind_of_order_is_decided_in_this_method": false}, "notes_on_the_results": {"notes": ["Both edges belong to the minority spin.", "The remaining notes are on the crystal's structure and ground state.", "The crystal's relaxation began in space group P312 with 9 atoms in the primitive cell, and didn't keep that symmetry.", "The magnetic order is undecided, since the lowest states are too close to rank with confidence.", "The gap depends on the order: in r²SCAN+U and on the same k-points, another state, with opposed spins and no net moment, has a gap that is 0.10 eV wider."]}, "run_times": {"this_property": ["HSE06 single point with band energies (9 atoms, 63 k-points, bands at 7 k-points, spin-polarised): 32 s on 16 vCPUs (AMD EPYC)."]}}